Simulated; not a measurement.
{"formula": "ZnFeP2O7", "space_group": "P-1", "property": "magnetic ordering temperature, exchange couplings and magnons", "method": {"name": "r²SCAN+U (U = 2.5 eV on Fe) fit to collinear orders' energies, with a classical Monte Carlo", "program": "The DFT code and UppASD 6.0.2", "known_error": "On oxides and fluorides with a U it was mostly too low, and came within a quarter of the measured ordering temperature for 7 of 9 in our first test but only 1 of 11 in a second, where it gave 0.1 to 2 times the measured one, and it was far too high for a ferromagnetic iodide."}, "notes": ["The couplings are from the energies of collinear orders, with the relaxed crystal held. 23 runs were made, in cells of up to 44 atoms. The k-meshes have 18 to 48 points.", "The magnons are from linear spin-wave theory without anisotropy.", "The Curie–Weiss temperature is much rougher than an ordering temperature, and can have the wrong sign where couplings compete.", "A coupling's neighbours are the number of such pairs that an atom of its first site has, on average.", "With the same couplings, quantum spins S would have mean-field and Curie–Weiss temperatures (S + 1)/S times as large as these classical ones.", "With a U the couplings and magnons may still be too strong. Classical spins order too low, which can hide that in the temperature.", "The remaining notes are on the crystal's structure and ground state.", "In our tests on oxides, the gap in r²SCAN with a U missed measured ones by 0.5 eV on average, and was about as often too wide as too narrow.", "r²SCAN+U can choose the wrong magnetic order, or give one to a crystal that really has none."], "caution": "Some of these results are doubtful; see the notes after them.", "values": {"neel_temperature_K": 6.6, "mean_field_temperature_K": 15, "curie_weiss_temperature_K": -0.078, "model_keeps_the_order": true, "magnon_bandwidth_meV": 2.8, "fastest_magnon_speed_km_per_s": 0.7, "slowest_magnon_speed_km_per_s": 0.09, "mean_spins_with_what_they_induce_μB": {"Fe": 4.0}, "chief_couplings": [{"pair": "Fe–Fe", "distance_Å": 3.29, "neighbours": 1, "spins": "parallel", "J_meV": 1.91}, {"pair": "Fe–Fe", "distance_Å": 5.15, "neighbours": 1, "spins": "opposed", "J_meV": -0.09}, {"pair": "Fe–Fe", "distance_Å": 5.68, "neighbours": 1, "spins": "parallel", "J_meV": -0.02}, {"pair": "Fe–Fe", "distance_Å": 6.05, "neighbours": 1, "spins": "opposed", "J_meV": -0.03}, {"pair": "Fe–Fe", "distance_Å": 6.12, "neighbours": 2, "spins": "opposed", "J_meV": -0.48}, {"pair": "Fe–Fe", "distance_Å": 6.46, "neighbours": 1, "spins": "opposed", "J_meV": -0.01}, {"pair": "Fe–Fe", "distance_Å": 6.59, "neighbours": 1, "spins": "opposed", "J_meV": -0.02}, {"pair": "Fe–Fe", "distance_Å": 6.73, "neighbours": 2, "spins": "opposed", "J_meV": -0.38}, {"pair": "Fe–Fe", "distance_Å": 7.04, "neighbours": 2, "spins": "opposed", "J_meV": -0.01}, {"pair": "Fe–Fe", "distance_Å": 7.09, "neighbours": 2, "spins": "parallel", "J_meV": -0.01}]}, "structure": {"cell": {"a": 6.124, "b": 6.726, "c": 7.044, "alpha": 77.05, "beta": 64.69, "gamma": 79.52}, "sites": [["Zn", "2i", 0.192, 0.1667, 0.3827], ["Fe", "2i", 0.4102, 0.306, 0.695], ["P", "2i", 0.1443, 0.6333, 0.1944], ["P", "2i", 0.2667, 0.8194, 0.7432], ["O", "2i", 0.0912, 0.9295, 0.6426], ["O", "2i", 0.1121, 0.3349, 0.6295], ["O", "2i", 0.0965, 0.7544, 0.9869], ["O", "2i", 0.22, 0.4125, 0.1636], ["O", "2i", 0.3222, 0.7445, 0.2158], ["O", "2i", 0.4005, 0.6292, 0.6464], ["O", "2i", 0.4481, 0.9595, 0.7254]], "relaxed_in": "r²SCAN+U (U = 2.5 eV on Fe)", "starting_structure": "a calculated one from the Materials Project"}, "ground_state": {"method": "r²SCAN+U", "program": "dft", "energy_above_hull_meV_per_atom": 20, "magnetic_order": "antiferromagnetic"}, "notes_on_the_results": {"notes": ["They are fitted to E = −Σ J e·e over pairs of unit vectors, so a positive J favours parallel spins. There are 12 couplings, out to 7.3 Å, which take in those of longer bonds. Of the couplings, 2 are too small to tell from none, and taken as none. The fit has no separate term for one bond within that reach, at 7.29 Å, so its coupling is either missing or taken in by others. The fit misses the energies by 0.01 meV per spin, where those energies span 3.7 meV per spin.", "All of one atom's couplings add up to: Fe +3.77 meV. In such a sum each counts as positive where it favours this order. In the model, parallel spins lie 1.9 meV per spin above this order, with the structure held.", "In the model this order is stable against every small turn, so no spiral, canting or other order lies lower.", "The remaining notes are on the crystal's structure and ground state.", "Another structure of this formula, one from the Materials Project in space group P2_1/c, lies 18 meV per atom below the crystal."]}, "run_times": {"this_property": ["r²SCAN+U single point, 23 runs (spin-polarised): from 11 s to 37 s (both of those: 44 atoms, 18 k-points) on 16 vCPUs, summing to 6.2 min.", "UppASD, classical Heisenberg Monte Carlo temperature scan with the model's ground state and spin waves (4 spins and 28 couplings per cell, supercells of some thousands of spins): 24 s on 16 vCPUs (AMD EPYC).", "Together these used 1.8 vCPU-hours."]}}